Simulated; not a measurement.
{"formula": "Zn4SeS3", "space_group": "P-43m", "property": "a dopant's or impurity's charge states, levels and formation energy", "of": {"defect": "interstitial B"}, "series": ["Guests between the atoms in Zn4SeS3 (P-43m)", "B between the atoms in different crystals"], "results": {"r²SCAN": {"method": {"name": "r²SCAN supercell at one k-point, searched from several starting structures in PBEsol, corrected for its size, and set against HSE06's band edges, with the energies of the states that are stable or nearly so from a larger supercell of 96 atoms", "program": "VASP 6.6.1 for the supercells and the alignment of the band edges, and our DFT code for the host's permittivities, gap in HSE06 and competing phases, with our own scripts for the search, the relaxations and the size correction", "known_error": "As it's run here, against 10 measured levels of interstitials (all in Si or Ge), this method was 0.08 eV off on average, or 7% of the gap (18% at worst), where guessing mid-gap is 27% off. Any that it didn't find in the gap (2) count as at its edge. That passed our mark. The tests of the method as it's run here weren't blind: the calculation, and our rules for which values count, were refined after results on those cases had been seen, though nothing was fitted to them. Formation energies were checked only for 8 interstitial 3d metals in Si, and were 0.43 eV (16%) from measured ones on average, and mostly too low.", "formation_energies": "They are VASP's, all raised by 0.02 eV, which is our DFT code's difference from it on single points at a charge of +1, each with its own elements. That is because VASP's PAW files here are lighter."}, "values": {"host_band_gap_in_HSE06_eV": 3.03, "stable_charges": [3, 1, 0, -1], "further_charges_may_be_stable": true, "transition_levels": [{"charges": "+3/+1", "above_valence_band_eV": 1.06, "below_conduction_band_eV": 1.97}, {"charges": "+1/0", "above_valence_band_eV": 1.79, "below_conduction_band_eV": 1.24}, {"charges": "0/-1", "above_valence_band_eV": 2.6, "below_conduction_band_eV": 0.43}], "formation_energy_with_fermi_level_at_valence_band_top_eV": {"+3": 0.23, "+2": 1.76, "+1": 2.35, "0": 4.14, "-1": 6.74, "-2": 10.67}, "formation_energy_with_fermi_level_in_mid_gap_eV": 3.86, "growth_for_these_energies": {"favours_the_defect": "most", "chemical_potentials_from_elements_at_0_K_eV": {"B": -0.04}, "in_equilibrium_with": ["the phases into which the crystal would decompose, in its place", "elemental Zn", "solid B₆S from our own calculations", "solid ZnS from the Materials Project"]}, "unpaired_electrons": {"+3": 0, "+1": 0, "0": 1, "-1": 0}, "capture_of_a_carrier": {"charge_before": 2, "captures": "hole", "zero_phonon_line_eV": 1.53, "relaxation_energy_eV": 0.72, "mean_phonon_energy_meV": 44, "huang_rhys_factor": 16.4, "classical_barrier_to_nonradiative_capture_eV": 0.23, "emission_peak_if_radiative_eV": 0.81, "emission_width_at_300_K_eV": 0.5}}, "bader_charges": {"method": "Bader's partition of r²SCAN's density in our DFT code, on VASP's structures and spins, in units of e. They are usually much smaller than formal charges.", "by_the_cell's_charge": {"+3": {"guest": 1.73, "nearest_neighbours": [{"element": "S", "count": 3, "mean_charge": -1.1, "in_the_perfect_crystal": -0.97}]}, "+1": {"guest": 0.81, "nearest_neighbours": [{"element": "Zn", "count": 1, "mean_charge": 0.82, "in_the_perfect_crystal": 0.94}, {"element": "S", "count": 1, "mean_charge": -1.26, "in_the_perfect_crystal": -0.97}]}, "0": {"guest": 0.43, "nearest_neighbours": [{"element": "Zn", "count": 1, "mean_charge": 0.77, "in_the_perfect_crystal": 0.93}, {"element": "S", "count": 1, "mean_charge": -1.19, "in_the_perfect_crystal": -0.97}]}, "−1": {"guest": 0.25, "nearest_neighbours": [{"element": "Zn", "count": 2, "mean_charge": 0.66, "in_the_perfect_crystal": 0.93}, {"element": "S", "count": 1, "mean_charge": -1.2, "in_the_perfect_crystal": -0.97}]}}}, "second_code": {"method": "Our DFT code repeated the stable states in r²SCAN as single points on VASP's structures and spins, with its own PAW files and its own energies of the elements. It then searched each for a lower electronic state, with the spin free and the atoms held. The structures, the band edges, any change in a larger supercell and any hydrogen-like estimate are taken from the first calculation, so those aren't checked.", "levels_above_valence_band": {"(+3/+1)": {"VASP_eV": 1.06, "dft_eV": 1.07, "difference_as_percent_of_the_gap": 0.4}, "(+1/0)": {"VASP_eV": 1.79, "dft_eV": 1.8, "difference_as_percent_of_the_gap": 0.2}, "(0/−1)": {"VASP_eV": 2.6, "dft_eV": 2.58, "difference_as_percent_of_the_gap": -0.7}}, "formation_energy_from_the_elements_in_mid_gap": {"VASP_eV": 3.81, "dft_eV": 3.83, "difference_as_percent": 0.5}, "search_by_charge": {"+3": "It found no state more than 0.05 eV lower.", "+1": "It found no state more than 0.05 eV lower.", "0": "It found no state more than 0.05 eV lower.", "−1": "It found no state more than 0.05 eV lower."}}, "g0w0": {"method": "Our DFT code ran G₀W₀ from r²SCAN, without spin–orbit coupling, on the host's own cell, with a k-mesh of 3×3×3, and on the defect's closed shells, with the supercell's 48 sites and one k-point. A closed shell's quasiparticle gives the level with the atoms held, and our own code corrects that for the cell's size, taking its charge as a point. VASP's energy of the relaxation that follows is added where an electron leaves, and subtracted where one arrives. A level that takes several electrons at once is the mean of its steps. These levels weren't converged in the cell's size or checked against measurements, and a d or f level can depend strongly on the functional from which G₀W₀ starts.", "host's_gap_eV": 3.4, "levels": {"(+3/+1)": {"r²SCAN's_level_as_percent_of_HSE06's_gap": 35, "G₀W₀'s_level_above_its_valence_band_eV": 1.17, "as_percent_of_its_gap": 34, "steps": [{"from_charge": 3, "to_charge": 2, "G₀W₀'s_level_with_the_atoms_held_eV": 2.43, "r²SCAN's_relaxation_energy_eV": 0.43, "change_in_a_larger_supercell_eV": -0.01}, {"from_charge": 1, "to_charge": 2, "G₀W₀'s_level_with_the_atoms_held_eV": -0.8, "r²SCAN's_relaxation_energy_eV": 1.26, "change_in_a_larger_supercell_eV": -0.11}]}, "(+1/0)": {"r²SCAN's_level_as_percent_of_HSE06's_gap": 59, "G₀W₀'s_level_above_its_valence_band_eV": 2.19, "as_percent_of_its_gap": 64, "steps": [{"from_charge": 1, "to_charge": 0, "G₀W₀'s_level_with_the_atoms_held_eV": 3.43, "r²SCAN's_relaxation_energy_eV": 1.28, "change_in_a_larger_supercell_eV": 0.05}]}, "(0/−1)": {"r²SCAN's_level_as_percent_of_HSE06's_gap": 86, "G₀W₀'s_level_above_its_valence_band_eV": 2.88, "as_percent_of_its_gap": 85, "steps": [{"from_charge": -1, "to_charge": 0, "G₀W₀'s_level_with_the_atoms_held_eV": 2.43, "r²SCAN's_relaxation_energy_eV": 0.45, "change_in_a_larger_supercell_eV": -0.01}]}}}}, "HSE06": {"method": {"name": "HSE06 supercell at one k-point, with the atoms relaxed from where r²SCAN left them after a search in PBEsol, and corrected for its size, with r²SCAN's changes of energy in a larger supercell of 96 atoms", "program": "Our DFT code, after the semilocal runs in VASP 6.6.1, with our own scripts for the search, the relaxations and the size correction", "known_error": "As it's run here, against 9 measured levels of interstitials (all in Si or Ge), this method was 0.13 eV off on average, or 12% of the gap (28% at worst), where guessing mid-gap is 26% off. Any that it didn't find in the gap (2) count as at its edge. That missed our pass mark, since it lacked over a fifth of the levels. It gave no value for 1 more. The tests of the method as it's run here weren't blind: the calculation, and our rules for which values count, were refined after results on those cases had been seen, though nothing was fitted to them."}, "values": {"host_band_gap_eV": 3.03, "stable_charges": [3, 1, 0, -1], "further_charges_may_be_stable": true, "transition_levels": [{"charges": "+3/+1", "above_valence_band_eV": 1.2, "below_conduction_band_eV": 1.84}, {"charges": "+1/0", "above_valence_band_eV": 1.91, "below_conduction_band_eV": 1.12}, {"charges": "0/-1", "above_valence_band_eV": 2.6, "below_conduction_band_eV": 0.43}]}}, "DD-RSH-CAM": {"method": {"name": "DD-RSH-CAM supercell at one k-point, with the atoms relaxed from where r²SCAN left them after a search in PBEsol, and corrected for its size, with r²SCAN's changes of energy in a larger supercell of 96 atoms", "program": "Our DFT code, after the semilocal runs in VASP 6.6.1, with our own scripts for the search, the relaxations and the size correction", "known_error": "As it's run here, against 9 measured levels of interstitials (all in Si or Ge), this method was 0.23 eV off on average, or 20% of the gap (54% at worst), and mostly too high, where guessing mid-gap is 26% off. Any that it didn't find in the gap (2) count as at its edge. That missed our pass mark, since it lacked over a fifth of the levels. It gave no value for 1 more. The tests of the method as it's run here weren't blind: the calculation, and our rules for which values count, were refined after results on those cases had been seen, though nothing was fitted to them."}, "values": {"host_band_gap_eV": 3.71, "stable_charges": [3, 1, 0, -1], "further_charges_may_be_stable": true, "transition_levels": [{"charges": "+3/+1", "above_valence_band_eV": 1.61, "below_conduction_band_eV": 2.1}, {"charges": "+1/0", "above_valence_band_eV": 2.37, "below_conduction_band_eV": 1.34}, {"charges": "0/-1", "above_valence_band_eV": 3.12, "below_conduction_band_eV": 0.59}]}}}, "agreement": "The functionals r²SCAN, HSE06 and DD-RSH-CAM agree that this defect can turn positive (a donor level) or negative (an acceptor level), and that it is stable at a charge of +3, +1, 0 and −1. A level counts here however deep it is, and needn't dope the crystal. Further charges may be stable in each. Of the levels that can be compared, (+3/+1) differs most: r²SCAN, HSE06 and DD-RSH-CAM put it 35%, 40% and 43% of the way up their gaps, and differ by 8% of the gap. These results aren't independent: the hybrids start from r²SCAN's structures and spins, or from each other's, and try no other charge, and r²SCAN takes HSE06's band edges.", "formation_energy_from_the_elements_in_mid_gap": {"about": "The guest comes from its element at 0 K, and any atom that it replaces returns to its own, so no compound limits their chemical potentials. The Fermi level is in the middle of HSE06's gap, and each method has its own lowest charge there. The elements have r²SCAN's structures and magnetic orders in each method, but for weak moments and moves worth under 0.05 eV, and any change that r²SCAN found in a larger supercell is added in each. Unless it's noted otherwise, the r²SCAN and rev-vdW-DF2 values are VASP's, shifted by our DFT code's difference from it on single points in r²SCAN. The HSE06 value comes from the same code and supercells as its levels, with no dispersion forces. The rev-vdW-DF2 value comes from single points in VASP on r²SCAN's structures and spins, at each charge within 0.5 eV of the lowest in r²SCAN. HSE06's and rev-vdW-DF2's formation energies haven't been checked against measurements.", "r²SCAN": {"program": "VASP, shifted towards our DFT code", "charge": 1, "energy_eV": 3.83}, "HSE06": {"program": "our DFT code", "charge": 1, "energy_eV": 4.02, "by_charge_with_fermi_level_at_valence_band_top_eV": {"+3": 0.1, "+1": 2.5, "0": 4.41, "−1": 7.01}}, "rev-vdW-DF2": {"program": "VASP, shifted towards our DFT code", "charge": 1, "energy_eV": 3.77}, "agreement": {"on_the_sign": "they agree", "spread_eV": 0.25, "spread_as_percent_of_the_mean_size": 6}}, "explaining_quantities": {"about": "These are for the first supercell, and the charges that came out stable, except those whose energy is only an estimate. Each functional relaxes from the last one's structure, and stops once it's predicted to gain under 8 meV more (16 in r²SCAN, after its first step), so distances may be a few hundredths of an Å off its own minimum, or still the last one's. One k-point can split bonds that should be equal, by as much as 6% for a soft centre in a narrow gap, and so a splitting of that size doesn't show a real distortion. A guest's move off its site may be false too. Orbitals are Kohn–Sham ones at the supercell's one k-point, which misses the band edges, and count from that functional's own valence-band top with no correction for the cell's charge, so they aren't transition levels. The nearest atoms needn't all be bonded.", "host_band_edges_on_r²SCAN's_structure_with_the_mean_potentials_aligned": {"r²SCAN": {"valence_band_top_eV": 0.0, "conduction_band_bottom_eV": 2.4}, "HSE06": {"valence_band_top_eV": -0.42, "conduction_band_bottom_eV": 2.62}}, "host_static_permittivity_in_r²SCAN_principal_values": [8.8, 8.8, 8.8], "r²SCAN": {"moments_and_shares": "within VASP's atomic spheres", "by_charge": {"+3": {"nearest_atoms_Å": {"S": [1.84, 1.84, 1.84], "Zn": [2.72]}, "largest_move_of_a_host_atom_Å": 0.56, "the_cell's_moment_μB": 0, "highest_filled_orbital": {"eV": -0.53, "percent_on_the_guest": 0}, "lowest_empty_orbital": {"eV": 2.38, "percent_on_the_guest": 46}}, "+1": {"nearest_atoms_Å": {"S": [1.66], "Zn": [1.97, 2.96, 3.06]}, "largest_move_of_a_host_atom_Å": 1.0, "the_cell's_moment_μB": 0, "highest_filled_orbital": {"eV": -0.41, "percent_on_the_guest": 14}, "lowest_empty_orbital": {"eV": 2.55, "percent_on_the_guest": 48}}, "0": {"nearest_atoms_Å": {"S": [1.73], "Zn": [2.03, 2.11, 3.26]}, "largest_move_of_a_host_atom_Å": 1.05, "the_cell's_moment_μB": 1, "moment_on_the_guest_μB": 0.2, "highest_filled_orbital": {"eV": 1.21, "percent_on_the_guest": 25}, "lowest_empty_orbital": {"eV": 2.14, "percent_on_the_guest": 23}}, "-1": {"nearest_atoms_Å": {"S": [1.8], "Zn": [1.99, 2.01, 3.15]}, "largest_move_of_a_host_atom_Å": 1.17, "the_cell's_moment_μB": 0, "highest_filled_orbital": {"eV": 1.9, "percent_on_the_guest": 23}, "lowest_empty_orbital": {"eV": 3.3, "percent_on_the_guest": 40}}}}, "HSE06": {"moments_and_shares": "Hirshfeld's and Voronoi's, in our DFT code", "by_charge": {"+3": {"nearest_atoms_Å": {"S": [1.84, 1.84, 1.84], "Zn": [2.73]}, "largest_move_of_a_host_atom_Å": 0.54, "the_cell's_moment_μB": 0, "highest_filled_orbital": {"eV": -0.54, "percent_on_the_guest": 0}, "lowest_empty_orbital": {"eV": 3.04, "percent_on_the_guest": 39}}, "+1": {"nearest_atoms_Å": {"S": [1.66], "Zn": [2.0, 2.95, 3.06]}, "largest_move_of_a_host_atom_Å": 1.01, "the_cell's_moment_μB": 0, "highest_filled_orbital": {"eV": -0.46, "percent_on_the_guest": 15}, "lowest_empty_orbital": {"eV": 3.28, "percent_on_the_guest": 44}}, "0": {"nearest_atoms_Å": {"S": [1.72], "Zn": [2.05, 2.13, 3.27]}, "largest_move_of_a_host_atom_Å": 1.04, "the_cell's_moment_μB": 1, "moment_on_the_guest_μB": 0.26, "highest_filled_orbital": {"eV": 1.3, "percent_on_the_guest": 28}, "lowest_empty_orbital": {"eV": 2.83, "percent_on_the_guest": 26}}, "-1": {"nearest_atoms_Å": {"S": [1.8], "Zn": [2.0, 2.02, 3.17]}, "largest_move_of_a_host_atom_Å": 1.16, "the_cell's_moment_μB": 0, "highest_filled_orbital": {"eV": 2.01, "percent_on_the_guest": 27}, "lowest_empty_orbital": {"eV": 4.02, "percent_on_the_guest": 41}}}}, "DD-RSH-CAM": {"moments_and_shares": "Hirshfeld's and Voronoi's, in our DFT code", "by_charge": {"+3": {"nearest_atoms_Å": {"S": [1.83, 1.83, 1.83], "Zn": [2.73]}, "largest_move_of_a_host_atom_Å": 0.49, "the_cell's_moment_μB": 0, "highest_filled_orbital": {"eV": -0.54, "percent_on_the_guest": 0}, "lowest_empty_orbital": {"eV": 3.65, "percent_on_the_guest": 39}}, "+1": {"nearest_atoms_Å": {"S": [1.65], "Zn": [2.03, 2.94, 3.05]}, "largest_move_of_a_host_atom_Å": 1.02, "the_cell's_moment_μB": 0, "highest_filled_orbital": {"eV": -0.42, "percent_on_the_guest": 17}, "lowest_empty_orbital": {"eV": 3.88, "percent_on_the_guest": 44}}, "0": {"nearest_atoms_Å": {"S": [1.72], "Zn": [2.07, 2.15, 3.27]}, "largest_move_of_a_host_atom_Å": 1.05, "the_cell's_moment_μB": 1, "moment_on_the_guest_μB": 0.28, "highest_filled_orbital": {"eV": 1.5, "percent_on_the_guest": 30}, "lowest_empty_orbital": {"eV": 3.59, "percent_on_the_guest": 28}}, "-1": {"nearest_atoms_Å": {"S": [1.8], "Zn": [2.02, 2.05, 3.16]}, "largest_move_of_a_host_atom_Å": 1.18, "the_cell's_moment_μB": 0, "highest_filled_orbital": {"eV": 2.29, "percent_on_the_guest": 29}, "lowest_empty_orbital": {"eV": 4.69, "percent_on_the_guest": 40}}}}}, "structure": {"host": {"relaxed_in": "r²SCAN", "relaxed_by": "our DFT code", "cell": {"a": 5.459}, "sites": [["Zn", "4e", 0.2564, 0.2564, 0.2564], ["Se", "1a", 0, 0, 0], ["S", "3c", 0, 0.5, 0.5]], "starting_structure": "an ordered model of a disordered alloy, made by putting other elements into a structure from the Materials Project or the Crystallography Open Database and relaxing it with the learned potential PET-OMat"}, "defect_in_r²SCAN": {"supercell_vectors_Å": [[-5.459, -5.459, 5.459], [-5.459, 5.459, 5.459], [-5.459, 0.0, -10.918]], "the_16_nearest_atoms_from_the_guest_by_charge_Å": {"+3": [["S", 0.83, 0.83, 1.42], ["S", -1.42, 0.83, -0.83], ["S", 0.83, -1.42, -0.82], ["Zn", -0.3, -0.32, -2.68], ["Zn", 2.69, -0.31, 0.31], ["Zn", -0.32, 2.7, 0.31], ["Se", -1.79, -1.78, 1.77], ["Zn", -0.37, -0.47, 3.19], ["Zn", -0.4, -3.2, 0.41], ["Zn", -3.22, -0.45, 0.38], ["Zn", 2.31, 2.29, -2.28], ["S", 1.07, 1.06, -3.81], ["S", 1.06, 3.82, -1.06], ["S", 3.84, 1.06, -1.04], ["Zn", -2.79, 2.02, 2.78], ["Se", -1.74, -1.76, -3.82]], "+1": [["S", -1.09, 0.93, 0.85], ["Zn", 1.17, -1.11, -1.13], ["Zn", 1.16, 1.95, 1.9], ["Zn", -2.13, -1.14, 1.88], ["Zn", -2.19, 1.96, -1.23], ["Se", -0.46, -2.38, -2.42], ["S", 2.35, 0.38, -2.47], ["S", 2.38, -2.46, 0.31], ["S", 2.29, 0.34, 3.04], ["Se", -0.43, -2.35, 3.01], ["S", 2.29, 3.1, 0.29], ["Se", -0.46, 3.07, -2.41], ["S", -3.22, -2.38, 0.31], ["S", -3.23, 0.34, -2.44], ["Zn", 3.62, -0.98, 1.62], ["Zn", 3.64, 1.69, -1.04]], "0": [["S", 0.33, 1.67, -0.31], ["Zn", -1.27, -0.93, 1.29], ["Zn", 1.33, -0.98, -1.32], ["Zn", -1.49, 2.45, -1.55], ["Zn", 1.56, 2.46, 1.52], ["S", -2.78, -2.15, -0.01], ["S", 0.03, -2.14, 2.8], ["S", 0.0, -2.14, -2.83], ["S", 2.83, -2.15, 0.01], ["Se", -2.62, 0.66, 2.63], ["Se", 2.68, 0.63, -2.68], ["Se", -2.66, 0.7, -2.7], ["Se", 2.72, 0.71, 2.68], ["Zn", 1.36, -3.39, 1.34], ["Zn", -1.33, -3.39, -1.36], ["Zn", -4.08, -0.73, -1.31]], "-1": [["S", 0.43, 1.72, -0.33], ["Zn", -1.29, -0.73, 1.33], ["Zn", 1.22, -1.02, -1.24], ["Zn", -1.45, 2.43, -1.39], ["Zn", 1.45, 2.44, 1.55], ["S", -2.8, -2.14, 0.08], ["S", -0.03, -2.11, 2.85], ["S", 2.82, -2.16, 0.09], ["S", -0.04, -2.2, -2.83], ["Se", 2.64, 0.61, -2.61], ["Se", -2.67, 0.71, -2.61], ["Zn", -1.35, -3.36, -1.27], ["Zn", 1.32, -3.37, 1.41], ["Se", 2.68, 0.72, 2.74], ["Se", -2.69, 0.68, 2.76], ["Zn", -4.08, -0.76, -1.25]]}}}, "notes": {"on all the methods": ["Charges from +3 to −2 were calculated, in a supercell of 48 atoms whose images lie 9.5 Å apart. There, at one mean-value k-point, away from Γ, VASP relaxed 210 defect structures with PBEsol, and then, with r²SCAN, the best at each charge that the defect held. A relaxation stops, often at its first step in the second functional, once it is predicted to gain under 4 meV more in the first or 8 meV in the second (16 after its first step), and that gain is counted. One that runs out of steps may have up to 50 meV left. The size correction (after Kumagai and Oba) uses a static permittivity of 8.8. Of the structures in PBEsol, 120 began from random places, at charges of +3, +2, +1, 0 and −1. An earlier best structure at each such charge was also relaxed further in PBEsol, towards a tolerance of 0.2 meV. Where PBEsol left other forms near the best there, the lowest few were relaxed in r²SCAN too. Last, ten in PBEsol began from the best structure of a nearby charge. That stage, with its finds carried to nearby charges, lowered the first supercell's own state by 0.24 eV at +1. Since the first supercell's size can decide between close structures, one more of them, at a charge of +3, was relaxed in r²SCAN in a larger one too. No clearly lower state came of that.", "Only its likeliest places and some random ones were calculated, so a lower one may have been missed.", "A guest that takes a host atom's site, and leaves that atom between the others, can count as this defect too, but the search often misses such forms. The values aren't compared with those of the two as separate defects, which may cost less.", "Only the nearest neighbours are listed, so longer bonds may be left out.", "Every value leaves out spin–orbit coupling, which in r²SCAN narrows the host's gap by 0.05 eV (2%).", "The host was relaxed with its symmetry kept. On a coarser k-mesh that both codes took, VASP's gap with the supercell's PAW files differs from our DFT code's in HSE06 by −0.020 eV (−0.7%), and in DD-RSH-CAM by −0.018 eV (−0.5%).", "DD-RSH-CAM's share of exact exchange comes from the electronic permittivity in r²SCAN, and wasn't made self-consistent. Fitted to the screening in the random-phase approximation on r²SCAN's bands, its inverse range is 1.28 Å⁻¹.", "The search can still miss a lower structure. In 91 settled defects of a random sample, twelve further random starting structures at each charge that they held lowered the least energy at some Fermi level by over 0.1 eV in 11, in r²SCAN's first supercell. The median of those falls was 0.4 eV (17% of the gap), and the largest 1.9 eV. Counting unstable charges too, 27 of 424 states fell by over 0.1 eV. This record's search had one more round than was tested there, and how often that still misses a structure wasn't measured.", "At a charge of +1, the search's last stage replaced its earlier state, for a gain of under 0.5 eV. That earlier state could still be the lower in a larger supercell or a hybrid.", "To scale any error here, 0.1 eV is 3.3% of this crystal's gap in HSE06. The tests and other runs of ours that the methods' notes cite mostly used earlier builds of the programs."], "on r²SCAN": ["Aligned by the mean electrostatic potential, HSE06's valence-band top lies 0.42 eV below r²SCAN's, and its conduction-band bottom 0.21 eV above r²SCAN's, whose gap is 2.40 eV with the supercell's settings. Unless it is said below, a deep level stays put while those edges move, so its depth changes by that edge's shift.", "With r²SCAN, VASP also relaxed the states that are stable or nearly so in a larger supercell, of 96 atoms whose images lie 13.4 Å apart, and corrected them likewise. That changed their energies by +0.07 eV at +3, +0.06 eV at +2, −0.05 eV at +1, 0.00 eV at 0 and −0.01 eV at −1. The results include those changes, while the structures and the relaxation that follows a capture are the first cell's. Any other charge takes the change of the nearest one that was repeated. Counting from the valence-band top, the first cell alone gave (+3/+1) at 1.12 eV; (+1/0) at 1.74 eV; (0/−1) at 2.61 eV.", "The level (+3/+1) takes more than one electron at once (negative U), and there the charge +2 lies 0.47 eV higher.", "At a charge of +3, it has 3 S at 1.84 Å. At a charge of +1, it has 1 S at 1.66 Å and 1 Zn at 1.97 Å, and one S atom has moved 1.0 Å away from it. At a charge of 0, with one unpaired electron and 81% of the atoms' spin on one B, one S and two Zn, it has 1 S at 1.73 Å and 1 Zn at 2.03 Å, and one S atom has moved 1.0 Å away from it. At a charge of −1, it has 1 S at 1.80 Å and 2 Zn at 2.00 Å, and one S atom has moved 1.2 Å away from it.", "These energies put the crystal 8 meV per atom above its competing phases of other formulas, which is within the functional's error, so it is taken as level with them, which narrows the chemical potentials' range or fixes them. From its element at 0 K, whatever else that would form, it costs 0.04 eV less.", "At a charge of +2 the defect can capture a hole from the valence-band top, which frees 1.53 eV. The atoms then move, by 2.8 amu^½ Å in mass-weighted distance, and give 0.72 eV to phonons, so the emission peaks at 0.81 eV. Of that relaxation, 0.19 eV is the correction for the cell's size, mostly for the ions' polarisation beyond it. The motion and its forces are only those within the cell. By the forces that set off that motion, the phonons' mean energy is 44 meV, and so the Huang–Rhys factor is 16. That makes the band 0.42 eV wide at half its height in the cold, and 0.50 eV at 300 K. The two states' parabolas cross 0.23 eV up, which is the classical barrier to capture without light. Any error in HSE06's gap passes into these energies. This capture is at the level (+3/+2), 1.53 eV above the valence-band top and 1.50 eV below the conduction-band bottom. That isn't among the levels above, since the state at a charge of +2 misses being stable by 0.47 eV where it comes nearest. In that state, with one unpaired electron and 67% of the atoms' spin on one B, it has 3 S at 1.89 Å. Stiff modes rule the phonons' mean energy, so the Huang–Rhys factor is a lower bound. In our tests of an earlier version of this method in GaN, emission peaks were 0.15 to 0.9 eV too low, or 4 to 26% of its gap.", "The search stops at a charge of −2, though the defect may have room for more electrons. So a level may be missing, and the formation energy too high where the Fermi level is high. Runs beyond it were made, but some didn't settle or moved atoms too far out for this cell.", "The size correction reaches 1.7 eV in the first supercell, so the energy at a charge of +3 is less sure. HSE06 often makes so wide a gap too narrow, by a few tenths of an eV or, in the widest, by over 2 eV, so levels may lie further from one edge or both than is given, and one just inside the true gap may be missed. The edges' error also passes into the formation energies of charged states, and of those with a shallow or localised carrier.", "The chemical potentials rest on energies at 0 K in r²SCAN, by our DFT code, of the elements, the host and any competing phases, each relaxed within its symmetry and searched for lower magnetic states in small cells. Those phases were picked from lists of known and predicted crystals by earlier calculations and learned potentials' estimates, so one may have been missed. Unmeasured cells that seem to be only the host with a little of the guest weren't counted.", "The potentials depend on a compound of which our lists have no measured structure. If it isn't really so stable, the defect would usually cost less."], "on HSE06": ["Our DFT code then relaxed the perfect cell and six of the defect's structures in HSE06, on the same lattice. The perfect cell's atoms moved by up to 0.01 Å, which gained 0.00 eV, and the defect's structures were given the same moves beforehand. The valence-band top and the gap of 3.03 eV are HSE06's by our DFT code for the crystal's own cell, whose atoms were relaxed likewise, but on a k-mesh and with its symmetry kept. That hardly changed the gap.", "At each structure's end our DFT code searched for a lower electronic state, with the net spin free. The atoms were held in that search, so it can miss a state that is lower only once they have moved. For the states that count it found none more than 0.03 eV lower.", "With r²SCAN, VASP also relaxed the states that are stable or nearly so in a larger supercell, of 96 atoms whose images lie 13.4 Å apart, and corrected them likewise. That changed their energies by +0.07 eV at +3, +0.06 eV at +2, −0.05 eV at +1, 0.00 eV at 0 and −0.01 eV at −1. HSE06 wasn't run in that cell, and its energies at those charges are given the same changes. Any other charge takes the change of the nearest one that was repeated.", "As the Fermi level rises through the gap, the defect's charge goes from +3 to +1, then 0, then −1. (+3/+1) lies 1.20 eV above the valence-band top and 1.84 eV below the conduction-band bottom. It takes more than one electron at once (negative U), and there the charge +2 lies 0.42 eV higher. (+1/0) lies 1.91 eV above the valence-band top and 1.12 eV below the conduction-band bottom. (0/−1) lies 2.60 eV above the valence-band top and 0.43 eV below the conduction-band bottom.", "Counting from the valence-band top, the study from r²SCAN's energies, in the same gap, has (+3/+1) at 1.06 eV; (+1/0) at 1.79 eV; (0/−1) at 2.60 eV.", "At a charge of +3, it has 3 S at 1.84 Å. At a charge of +1, it has 1 S at 1.66 Å and 1 Zn at 2.00 Å, and one S atom has moved 1.0 Å away from it. At a charge of 0, with one unpaired electron and 77% of the atoms' spin on one B, one S and two Zn, it has 1 S at 1.72 Å and 1 Zn at 2.05 Å, and one S atom has moved 1.0 Å away from it. At a charge of −1, it has 1 S at 1.80 Å and 2 Zn at 2.01 Å, and one S atom has moved 1.2 Å away from it.", "The defect's own relaxation in HSE06 gained 0.01 eV at +3, 0.01 eV at +2, 0.02 eV at +1, 0.02 eV at 0, 0.02 eV at −1 and 0.03 eV at −2.", "The following capture's numbers are only for information, and aren't settled, since one of its two states isn't counted as stable. At a charge of +2 the defect can capture a hole from the valence-band top, which frees 1.62 eV. The atoms then move, by 2.8 amu^½ Å in mass-weighted distance, and give 0.78 eV to phonons, so the emission peaks at 0.84 eV. Of that relaxation, 0.18 eV is the correction for the cell's size, mostly for the ions' polarisation beyond it. The motion and its forces are only those within the cell. By the forces that set off that motion, the phonons' mean energy is 46 meV, and so the Huang–Rhys factor is 17. That makes the band 0.45 eV wide at half its height in the cold, and 0.53 eV at 300 K. The two states' parabolas cross 0.23 eV up, which is the classical barrier to capture without light. Any error in HSE06's gap passes into these energies. This capture is at the level (+3/+2), 1.62 eV above the valence-band top and 1.41 eV below the conduction-band bottom. That isn't among the levels above, since the state at a charge of +2 misses being stable by 0.42 eV where it comes nearest. In that state, with one unpaired electron and 40% of the atoms' spin on one B, it has 3 S at 1.89 Å.", "The search stops at a charge of −2, though the defect may have room for more electrons. So a level may be missing where the Fermi level is high. Runs beyond it were made, but some didn't settle or moved atoms too far out for this cell.", "HSE06 often makes so wide a gap too narrow, by a few tenths of an eV or, in the widest, by over 2 eV, so levels may lie further from one edge or both than is given, and one just inside the true gap may be missed."], "on DD-RSH-CAM": ["Our DFT code then relaxed the perfect cell and six of the defect's structures in DD-RSH-CAM, on the same lattice. The perfect cell's atoms moved by up to 0.01 Å, which gained 0.00 eV, and the defect's structures were given the same moves beforehand. The valence-band top and the gap of 3.71 eV are DD-RSH-CAM's by our DFT code for the crystal's own cell, whose atoms were relaxed likewise, but on a k-mesh and with its symmetry kept. That widened the gap by 0.01 eV. DD-RSH-CAM's share of exact exchange falls from 100% at short range to 18% at long range, which is the inverse of the crystal's electronic permittivity, and is half way between at 0.4 Å.", "At each structure's end our DFT code searched for a lower electronic state, with the net spin free. The atoms were held in that search, so it can miss a state that is lower only once they have moved. For the states that count it found none more than 0.03 eV lower.", "With r²SCAN, VASP also relaxed the states that are stable or nearly so in a larger supercell, of 96 atoms whose images lie 13.4 Å apart, and corrected them likewise. That changed their energies by +0.07 eV at +3, +0.06 eV at +2, −0.05 eV at +1, 0.00 eV at 0 and −0.01 eV at −1. DD-RSH-CAM wasn't run in that cell, and its energies at those charges are given the same changes. Any other charge takes the change of the nearest one that was repeated.", "As the Fermi level rises through the gap, the defect's charge goes from +3 to +1, then 0, then −1. (+3/+1) lies 1.61 eV above the valence-band top and 2.10 eV below the conduction-band bottom. It takes more than one electron at once (negative U), and there the charge +2 lies 0.36 eV higher. (+1/0) lies 2.37 eV above the valence-band top and 1.34 eV below the conduction-band bottom. (0/−1) lies 3.12 eV above the valence-band top and 0.59 eV below the conduction-band bottom.", "Counting from the valence-band top, the study from r²SCAN's energies, in HSE06's gap of 3.0 eV, has (+3/+1) at 1.06 eV; (+1/0) at 1.79 eV; (0/−1) at 2.60 eV. That puts (+3/+1) 1.98 eV, (+1/0) 1.24 eV and (0/−1) 0.43 eV below HSE06's conduction-band bottom.", "At a charge of +3, it has 3 S at 1.83 Å. At a charge of +1, it has 1 S at 1.65 Å, and one S atom has moved 1.0 Å away from it. At a charge of 0, with one unpaired electron and 68% of the atoms' spin on one B, one S and one Zn, it has 1 S at 1.72 Å and 1 Zn at 2.07 Å, and one S atom has moved 1.0 Å away from it. At a charge of −1, it has 1 S at 1.80 Å and 2 Zn at 2.04 Å, and one S atom has moved 1.2 Å away from it.", "The defect's own relaxation in DD-RSH-CAM gained 0.03 eV at +3, 0.04 eV at +2, 0.04 eV at +1, 0.03 eV at 0, 0.04 eV at −1 and 0.05 eV at −2.", "The following capture's numbers are only for information, and aren't settled, since one of its two states isn't counted as stable. At a charge of +2 the defect can capture a hole from the valence-band top, which frees 1.97 eV. The atoms then move, by 3.1 amu^½ Å in mass-weighted distance, and give 0.82 eV to phonons, so the emission peaks at 1.15 eV. Of that relaxation, 0.17 eV is the correction for the cell's size, mostly for the ions' polarisation beyond it. The motion and its forces are only those within the cell. By the forces that set off that motion, the phonons' mean energy is 47 meV, and so the Huang–Rhys factor is 17. That makes the band 0.46 eV wide at half its height in the cold, and 0.54 eV at 300 K. The two states' parabolas cross 0.40 eV up, which is the classical barrier to capture without light. Any error in DD-RSH-CAM's gap passes into these energies. This capture is at the level (+3/+2), 1.97 eV above the valence-band top and 1.74 eV below the conduction-band bottom. That isn't among the levels above, since the state at a charge of +2 misses being stable by 0.36 eV where it comes nearest. In that state, with one unpaired electron and 40% of the atoms' spin on one B, it has 3 S at 1.88 Å.", "The search stops at a charge of −2, though the defect may have room for more electrons. So a level may be missing where the Fermi level is high. Runs beyond it were made, but some didn't settle or moved atoms too far out for this cell."]}, "run_times": ["HSE06 single point, with a search for lower states, in our DFT code, 2 runs (48 to 49 atoms): 47 to 343 s each on 8 vCPUs (AMD EPYC, Intel Xeon).", "HSE06 relaxation, with a search for lower states, in our DFT code, 7 runs (48 to 49 atoms): 81 to 825 s each on 8 vCPUs (AMD EPYC, Intel Xeon).", "HSE06 band edges of the host in our DFT code (8 atoms): 5 s on 16 vCPUs (AMD EPYC).", "HSE06 relaxation of the host's own cell in our DFT code (8 atoms): 12 s on 8 vCPUs (AMD EPYC).", "HSE06 band edges of the host in our DFT code (8 atoms): 9 s on 8 vCPUs (AMD EPYC).", "DD-RSH-CAM single point, with a search for lower states, in our DFT code, 2 runs (48 to 49 atoms): 54 to 151 s each on 8 vCPUs (AMD EPYC).", "DD-RSH-CAM relaxation, with a search for lower states, in our DFT code, 7 runs (48 to 49 atoms): 99 to 473 s each on 8 vCPUs (AMD EPYC, Intel Xeon).", "DD-RSH-CAM band edges of the host in our DFT code (8 atoms): 8 s on 16 vCPUs (AMD EPYC).", "DD-RSH-CAM relaxation of the host's own cell in our DFT code (8 atoms): 11 s on 8 vCPUs (AMD EPYC).", "DD-RSH-CAM band edges of the host in our DFT code (8 atoms): 12 s on 8 vCPUs (AMD EPYC).", "HSE06 single point of a reference in our DFT code (12 atoms): 18 s on 8 vCPUs (AMD EPYC).", "r²SCAN single point, with a search for lower states, in our DFT code, 5 runs (48 to 49 atoms): 32 to 170 s each on 8 vCPUs (AMD EPYC, Intel Xeon).", "r²SCAN single point of a reference in our DFT code (12 atoms): 4 s on 8 vCPUs (AMD EPYC).", "G₀W₀ of the host in our DFT code (8 atoms): 8 s on 16 vCPUs (AMD EPYC).", "G₀W₀ of a doped supercell in our DFT code, 3 runs (49 atoms): 115 to 189 s each on 16 vCPUs (AMD EPYC, Intel Xeon)."]}